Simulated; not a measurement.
{"formula": "La2Cu4InSn3", "space_group": "P-4m2", "property": "optical response and colour of a metal", "method": {"name": "r²SCAN", "program": "dft", "known_error": "In our tests on 21 metals, its reflectance near 633 nm missed the measured one by 4 percentage points in the median, but by 19 to 28 in copper, TiN and AuAl₂, and in an earlier test by 38 in VN."}, "notes": ["The spectrum is that of independent particles, without local fields or spin–orbit coupling. The free electrons' damping isn't calculated, but taken as 0.1 eV. The transitions between bands are smeared by 0.1 eV, and their lifetimes, which would smooth peaks and dips, are left out.", "A reflectance is a flat surface's at normal incidence, and the colour is that of its mirror reflection in daylight. They and ε are means over polarisations. The film is free-standing and has that mean ε, and the sunlight is AM1.5G. The sphere is far smaller than the wavelength, and a value for a range is a mean over photon energy.", "r²SCAN puts the filled d bands of Cu too high, so any transitions from them begin too low, in a true metal by some tenths of an eV. r²SCAN misplaces the f levels of La, so the transitions from or to them are unreliable.", "The lowest plasmon is taken as the first energy at which ε₁ rises through zero with an ε₂ under 2, or under 5 if that zero is sharp. The strongest peak of energy loss can lie far higher. Over 8 eV ε₁ often grazes zero, so the plasmon can be many eV wide, and another zero could have counted. Its energy hasn't been tested against measurement."], "values": {"unscreened_plasma_energy_of_free_electrons_eV": 4.62, "least_unscreened_plasma_energy_over_polarisations_eV": 3.7, "polarisation_of_plasmon_and_onset": "across c", "lowest_plasmon_eV": 12.9, "interband_onset_eV": null, "reflectance_percent": {"450 nm": 47, "550 nm": 51, "633 nm": 52, "650 nm": 51}, "permittivity_at_633_nm": {"ε1": 0.6, "ε2": 19}, "interband_ε2": {"0.5 eV": 58, "0.75 eV": 29, "1 eV": 17, "1.25 eV": 14, "1.5 eV": 17, "2 eV": 18, "3 eV": 13, "5 eV": 8.6}, "colour_CIELAB": {"L*": 77, "a*": 0, "b*": 3, "C*": 3}, "sunlight_absorbed_by_an_opaque_piece_percent": 44, "daylight_through_a_10_nm_film_percent": 26, "width_of_hyperbolic_range_eV": 0.0, "absorption_of_a_small_sphere_in_water_um2_per_um3": {"400 to 700 nm": 16, "700 to 1350 nm": 7.5}, "mean_interband_ε2_from_800_to_2500_nm": 24}, "structure": {"cell": {"a": 4.461, "c": 10.735}, "sites": [["La", "2g", 0, 0.5, 0.2388], ["Cu", "1a", 0, 0, 0], ["Cu", "1b", 0.5, 0.5, 0], ["Cu", "2g", 0, 0.5, 0.6358], ["In", "1c", 0.5, 0.5, 0.5], ["Sn", "1d", 0, 0, 0.5], ["Sn", "2g", 0, 0.5, 0.8735]], "relaxed_in": "r²SCAN", "starting_structure": "a calculated one from the Alexandria database"}, "ground_state": {"method": "r²SCAN", "program": "dft", "energy_above_hull_meV_per_atom": 0, "magnetic_order": "none"}, "notes_on_the_results": {"notes": ["The free electrons' plasma energy is 4.62 eV (5.0 across c and 3.7 along c). The plasmon is given for light polarised across c, where the crystal conducts best. That polarisation's ε₁ first rises through zero at 1.35 eV, but with an ε₂ of 16 that is too damped to count as a plasmon. The lowest zero that is sharp, or has little loss, is the plasmon at 12.90 eV.", "Up to 8 eV, the mean ε₂ of the transitions between bands has a local peak of 18 at 1.7 eV. For light polarised across c, the ε₂ of the transitions between bands is already over 1 at 0.3 eV, the lowest energy that is looked at, so no onset is given. A clear window, in which it stays under 1 just above the plasmon, is looked for only where the plasmon lies under 5 eV.", "At 633 nm, depending on the polarisation, it reflects 54% across c and 47% along c, a contrast of 8 points by the unrounded values.", "The absorption of a small sphere of it in water has no strong, clear peak between 0.5 and 5 eV, but rises to 62 μm² per μm³ by 5 eV. The sphere's plasmon needs ε₁ near −3.5 and a small ε₂.", "From 1.96 eV to 3.29 eV, ε₁ is negative for one polarisation and positive for another, and that is the widest of several such stretches. But to count as hyperbolic it has to be larger in size than ε₂ in both, and no such range is 0.05 eV wide. Within that stretch it comes nearest at 2.40 eV, where ε is −2.4 + 16i across c and 2.1 + 13i along c."]}, "run_times": {"this_property": ["r²SCAN single point with independent-particle optics (10 atoms, 294 k-points, 147-point k-mesh for the optics, 163 bands, k·p interpolation between the k-points): 1.9 min on 4 vCPUs (AMD EPYC)."]}}